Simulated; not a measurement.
{"formula": "Y3RuZn8", "space_group": "R3m", "property": "Bader charges", "method": {"name": "r²SCAN, with Bader's analysis of the density", "program": "our DFT code", "known_error": "In our tests on over 100 crystals, our DFT code's and VASP's mean charges of an element differed by 0.01 e in the median, and by about 0.3 e at most, in perchlorates, where our DFT code's match a calculation with all the electrons."}, "notes": ["Sites are numbered by element in the order of the structure's list, and are given only where an element's atoms differ by 0.05 e or more.", "A Bader charge is not an oxidation state: in a salt it's usually smaller, and in an alloy it also counts how the atoms share the space.", "Our own script averages the atoms' charges, and gives any maximum of the density on a bond between two like atoms of a non-metal or metalloid to those atoms.", "Electrons between the atoms, as in an electride, count as an atom's unless the density has a maximum there."], "structure": {"cell": {"a": 5.22, "c": 26.328}, "sites": [["Y", "3a", 0, 0, 0], ["Y", "3a", 0, 0, 0.1258], ["Y", "3a", 0, 0, 0.5169], ["Ru", "3a", 0, 0, 0.6245], ["Zn", "3a", 0, 0, 0.3165], ["Zn", "3a", 0, 0, 0.8184], ["Zn", "9b", 0.1676, 0.8324, 0.9044], ["Zn", "9b", 0.17, 0.83, 0.3965]], "relaxed_in": "r²SCAN", "starting_structure": "a calculated one from the Alexandria database"}, "values": {"mean_charges_e": {"Y": 1.51, "Ru": -0.81, "Zn": -0.47}, "charges_of_unlike_sites_e": {"Y1": 1.58, "Y2": 1.47, "Y3": 1.49, "Zn1": -0.2, "Zn2": -0.94, "Zn3": -0.35, "Zn4": -0.52}, "mean_basin_volumes_Å3": {"Y": 15.8, "Ru": 22.4, "Zn": 17.1}}, "ground_state": {"method": "r²SCAN", "program": "our DFT code", "energy_above_hull_meV_per_atom": 82, "magnetic_order": "none"}, "run_times": {"this_property": ["Our DFT code, r²SCAN single point with Bader charges (12 atoms, 500 k-points): 81 s on 4 vCPUs (Intel Xeon)."]}}